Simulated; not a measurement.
{"formula": "Rb2NaAl6F21", "space_group": "C2", "property": "refractive index and optical absorption", "method": {"name": "r²SCAN by independent particles, moved to HSE06's gap, without excitons, local fields, phonons or spin–orbit coupling", "program": "dft", "known_error": "In our tests on 54 crystals with direct gaps over 1.2 eV, it missed the refractive index measured below the gap by 3% on average, while Abbe numbers were about a quarter too high, and absorption near the edge was often only half the measured."}, "notes": ["The onsets rest on HSE06's gap, which is too narrow in such halides, and leave out excitons, which lower a real edge and so take back part of that error. In our tests on five, that gap lay from 1.5 eV under the measured edge of absorption to 0.3 above it.", "The remaining notes are on the crystal's structure and ground state.", "The gap of a halide in r²SCAN is typically 25 to 35% too narrow, by our tests."], "values": {"refractive_index_at_long_wavelengths": 1.36, "electronic_permittivity": 1.85, "refractive_index_at_589_nm": 1.36, "birefringence_at_long_wavelengths": 0.004, "birefringence_at_589_nm": 0.004, "abbe_number": 140, "onset_of_direct_absorption_at_1_per_μm_eV": 9.81, "onset_above_band_gap_eV": 0.24, "onset_of_direct_absorption_at_10_per_μm_eV": 10.9, "direct_absorption_at_589_nm_per_μm": 0, "efficiency_of_an_ideal_solar_cell_0.5_μm_thick_by_direct_absorption_percent": 0.0}, "structure": {"cell": {"a": 12.044, "b": 6.975, "c": 10.149, "beta": 113.2}, "sites": [["Rb", "4c", 0.1368, 0, 0.9067], ["Na", "2a", 0, 0.4787, 0], ["Al", "4c", 0.0635, 0.4651, 0.6909], ["Al", "4c", 0.1867, 0.2154, 0.31], ["Al", "4c", 0.1867, 0.716, 0.307], ["F", "2b", 0, 0.5127, 0.5], ["F", "4c", 0.0347, 0.6489, 0.2861], ["F", "4c", 0.0526, 0.2839, 0.3397], ["F", "4c", 0.1075, 0.2239, 0.1252], ["F", "4c", 0.1231, 0.4222, 0.8757], ["F", "4c", 0.1402, 0.717, 0.12], ["F", "4c", 0.1454, 0.9647, 0.3118], ["F", "4c", 0.1603, 0.2833, 0.6641], ["F", "4c", 0.1754, 0.6495, 0.712], ["F", "4c", 0.2308, 0.4656, 0.3133], ["F", "4c", 0.2305, 0.7045, 0.4989]], "relaxed_in": "r²SCAN", "starting_structure": "a measured one from the Crystallography Open Database"}, "ground_state": {"method": "r²SCAN", "program": "dft", "energy_above_hull_meV_per_atom": 1, "magnetic_order": "none"}, "notes_on_the_results": {"notes": ["Every transition is moved up by 1.35 eV, which makes the least direct gap 9.57 eV, as in HSE06. That is also its band gap.", "The transition across r²SCAN's least direct gap, at Γ, is weak: its Kane energy 2|p|²/m is 0.22 eV, as a mean over polarisations. The first transition at that point whose mean Kane energy is 1 eV or more lies 0.27 eV higher.", "Some polarisation reaches 1 per μm at 9.72 eV, and at 10.25 eV all of them do, a spread of 0.53 eV. The first polarisation lies along a and the last perpendicular to the ab plane, 88° apart."]}, "run_times": {"this_property": ["HSE06 single point with band energies (30 atoms, 15 k-points, bands at 5 k-points): 38 s on 16 vCPUs (AMD EPYC).", "r²SCAN single point with independent-particle optics, 2 runs (30 atoms, 48 k-points): 22 s (1 k-point for the optics, 70 empty bands) and 4.0 min (104 empty bands) on 16 vCPUs (AMD EPYC).", "Together these used 81 vCPU-minutes."]}}